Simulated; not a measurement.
{"material": "amorphous Ge₃₇Sb₁₉Se₄₄", "nominal_atomic_percent": {"Ge": 37.0, "Sb": 19.0, "Se": 44.0}, "how_its_cells_were_made": "A learned potential (a NEP) cooled 6 melts of about 100 atoms (starting temperature 1200 K) at 0.7 K/ps, under 0.3 GPa, and another, PET-MAD, annealed them. VASP, in r²SCAN+rVV10 without spin, then relaxed each glass's atoms and volume at 0 K. The melts were cooled under a load, which was chosen to bring six trial glasses near their measured densities. So fast a quench leaves more disorder than a real glass has, and the composition may really crystallise or unmix.", "cell": "Number 2 of 6. One cell's values scatter about the glass's.", "atoms_in_the_cell": {"Ge": 38, "Sb": 20, "Se": 45}, "structure": {"method": "A learned potential's quench, last relaxed in r²SCAN+rVV10 by our DFT code.", "cubic_cell_side_angstrom": 14.322, "positions_angstrom": {"Ge": [[5.95, 12.71, 13.25], [5.07, 11.57, 4.51], [2.31, 12.75, 11.2], [10.79, 1.31, 7.29], [9.23, 4.19, 13.77], [10.56, 3.3, 3.94], [1.25, 5.2, 4.29], [10.33, 8.58, 6.86], [8.3, 8.41, 0.16], [5.92, 8.05, 5.45], [9.45, 3.6, 11.27], [7.14, 7.71, 8.77], [0.58, 9.41, 12.98], [11.79, 8.02, 10.94], [12.21, 0.56, 11.49], [3.5, 1.63, 12.89], [7.22, 0.5, 7.38], [3.81, 9.93, 2.79], [9.8, 0.23, 5.29], [12.03, 11.31, 5.53], [10.88, 4.59, 8.36], [0.6, 1.72, 9.37], [0.58, 8.63, 9.56], [7.67, 9.53, 12.34], [9.41, 8.7, 10.73], [2.51, 0.84, 10.75], [1.07, 3.54, 1.16], [4.46, 3.05, 1.55], [10.5, 6.09, 6.33], [4.43, 11.5, 11.74], [6.11, 5.15, 12.61], [12.0, 7.08, 13.22], [0.5, 9.25, 4.24], [4.09, 1.1, 8.96], [1.81, 13.24, 3.82], [9.51, 0.84, 0.13], [5.5, 12.8, 1.38], [4.2, 2.95, 5.72]], "Sb": [[5.01, 8.82, 11.93], [4.35, 3.67, 8.34], [10.66, 8.54, 3.07], [12.93, 6.39, 9.15], [1.72, 0.19, 0.15], [3.62, 11.27, 7.79], [6.34, 0.11, 9.89], [1.51, 2.78, 5.47], [11.79, 13.75, 8.91], [3.52, 4.21, 12.27], [0.22, 7.15, 5.97], [5.54, 4.21, 3.85], [6.11, 7.18, 1.31], [12.44, 0.37, 2.33], [3.57, 6.15, 3.22], [5.43, 0.57, 5.34], [0.09, 4.92, 11.17], [1.49, 3.93, 8.13], [6.16, 1.06, 13.13], [3.2, 14.0, 6.92]], "Se": [[13.29, 8.45, 0.27], [7.13, 6.46, 6.8], [5.93, 0.85, 1.53], [7.14, 8.24, 3.44], [12.76, 10.2, 3.3], [6.99, 3.55, 10.9], [1.7, 8.83, 2.25], [7.05, 4.08, 0.39], [3.65, 7.47, 5.53], [8.7, 9.66, 8.56], [12.91, 2.66, 10.26], [13.95, 4.78, 2.53], [1.56, 11.31, 9.43], [3.18, 12.16, 1.79], [8.5, 6.51, 10.3], [12.7, 4.85, 13.16], [11.52, 13.68, 0.19], [14.31, 12.92, 2.15], [9.62, 10.09, 1.22], [1.35, 11.22, 5.33], [0.58, 12.74, 12.79], [13.22, 9.94, 11.06], [6.29, 10.24, 6.26], [4.95, 8.31, 9.33], [10.74, 13.11, 3.67], [1.52, 7.45, 11.56], [12.42, 9.46, 7.44], [9.76, 1.16, 11.85], [2.53, 5.2, 0.21], [8.54, 12.99, 6.6], [8.11, 11.86, 12.71], [8.7, 2.35, 7.95], [12.34, 6.5, 4.81], [8.51, 1.79, 4.1], [4.74, 9.3, 0.61], [5.63, 11.87, 9.6], [12.1, 3.21, 6.63], [9.72, 10.11, 5.04], [2.37, 2.03, 2.52], [9.94, 6.56, 0.16], [10.62, 3.01, 1.0], [14.23, 2.05, 14.04], [9.24, 5.35, 4.44], [14.14, 14.23, 7.99], [6.91, 11.79, 2.95]]}}, "density": {"method": "The volume that VASP's r²SCAN+rVV10 gave after the learned potential's quench.", "known_error": "It was about 4% under the measured density in 32 chalcogenide glasses and films.", "g_per_cm3": 4.95}, "thermal_conductivity": {"method": "Calculated by the harmonic theory of Allen and Feldman, in r²SCAN+rVV10 without spin, by our plane-wave PAW DFT code. That relaxed the cell's atoms again at its volume, to 0.003 eV/Å, and found its force constants by perturbation theory, at 300 eV and Γ. They were interpolated to 4×4×4 wavevectors, with the long-ranged forces of the Born charges. A mode's diffusivity sums its couplings to the others by the heat flux, and we gave that sum's delta function a Gaussian's standard deviation of 0.37 meV, which is four spacings of the lower half of the modes. The modes have Bose–Einstein statistics, and the structure is frozen at every temperature. Anharmonicity, the long free paths of sound waves, any electrons' heat and a film's interfaces are left out.", "known_error": "It usually reads low, and it failed its check on changes. For about 35 chalcogenide glasses and films at room temperature, it gave a median of about 0.75 of the measured value, and 0.6 to 1.15 for eight in ten. Most bulk selenides read about 0.7, as did Ge₂Sb₂Te₅, the best-measured film, while one laboratory's films and two Te-rich glasses mostly read high. It followed the changes among bulk Ge–Ga–Se glasses, but among like tellurides it did worse than assuming none. Other temperatures are unchecked, and many such glasses soften or crystallise below 600 K.", "at_300_k_w_per_m_k": 0.17, "along_x_y_and_z_at_300_k_w_per_m_k": [0.161, 0.162, 0.185], "by_temperature_w_per_m_k": {"100 K": 0.153, "150 K": 0.163, "200 K": 0.167, "250 K": 0.169, "300 K": 0.17, "400 K": 0.171, "500 K": 0.171, "600 K": 0.172}}, "dielectric_response": {"method": "Perturbation theory in r²SCAN+rVV10 by our DFT code, on one shifted k-point, with the ions' part from the harmonic modes at Γ. One soft mode can dominate that part in a cell.", "known_error": "These weren't checked against measurements, and defect levels in a quenched cell's gap can inflate them. In 99 chalcogenide cells the electronic constant was a median 6% above that of a method in VASP, and the static one 9%. In this cell, the program warned that the k-points may be too few for this response.", "electronic_dielectric_constant": 12.7, "static_dielectric_constant": 22.2, "mean_born_charges_e": {"Ge": 1.78, "Sb": 1.17, "Se": -2.02}}, "run_times": ["r²SCAN+rVV10 relaxation, perturbation theory with a field and Allen–Feldman sums in our DFT code (103 atoms): 1,101 s on 16 vCPUs (AMD EPYC)."]}